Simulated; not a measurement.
{"formula": "C4H14Cl2N2OV", "space_group": "C2/c", "property": "electric field gradients and quadrupole couplings", "method": {"name": "r²SCAN+rVV10", "program": "dft", "known_error": "In our tests on 74 crystals, none a known magnet or with a U, 83 quadrupole couplings lay typically 10% from the measured ones, but small ones can be far off, and in four salts with nearly degenerate d orbitals Fe's Mössbauer splittings were mostly 1.6 to 3 times too large."}, "notes": ["The gradients are for atoms at rest. Vzz is the tensor's principal value of largest size. A coupling is the size of eQVzz/h, for the isotope's tabulated quadrupole moment Q (Stone, IAEA, INDC(NDS)-0833, 2021). A site's number counts its element's sites in the structure's order.", "The gradients are those of the magnetic state, whose order, uneven filling of the orbitals or slight distortion can give a site a gradient or an asymmetry that the structure's symmetry forbids. Where it makes a site's atoms differ, the largest is given. An NQR line leaves out the hyperfine field of that order, which would split it.", "Our tests had no ²H, and no ¹⁴N in a molecule. Where water or a CH₃, NH₃ or NH₄ group turns, a measured coupling is an average, and can be far smaller.", "The remaining notes are on the crystal's structure and ground state.", "Without a U, the gap in r²SCAN+rVV10 of a compound with moments on an open d shell can be several times too narrow.", "r²SCAN+rVV10 can choose the wrong magnetic order, or give one to a crystal that really has none."], "caution": "Some of these results are doubtful; see the notes after them.", "structure": {"cell": {"a": 16.529, "b": 9.438, "c": 6.486, "beta": 113}, "sites": [["N", "8f", 0.097, 0.2094, 0.1127], ["H", "8f", 0.0648, 0.4226, 0.0218], ["H", "8f", 0.0649, 0.1786, 0.9498], ["H", "8f", 0.1541, 0.0072, 0.1941], ["H", "8f", 0.1527, 0.3965, 0.2853], ["H", "8f", 0.1695, 0.3702, 0.0328], ["H", "8f", 0.2196, 0.1345, 0.1254], ["H", "8f", 0.2093, 0.144, 0.3871], ["V", "4e", 0, 0.172, 0.25], ["C", "8f", 0.1227, 0.359, 0.1131], ["C", "8f", 0.1749, 0.1175, 0.2107], ["O", "4e", 0, 0.0041, 0.25], ["Cl", "8f", 0.0973, 0.2656, 0.5818]], "relaxed_in": "r²SCAN+rVV10", "starting_structure": "a measured one from the Crystallography Open Database"}, "values": {"sites": {"N": {"Vzz_1e21_V_per_m2": -6.2, "asymmetry": 0.39, "isotope": "14N", "quadrupole_coupling_size_MHz": 3.07, "highest_NQR_line_MHz": 2.6}, "H1": {"Vzz_1e21_V_per_m2": 2.79, "asymmetry": 0.06, "isotope": "2H", "quadrupole_coupling_size_MHz": 0.193, "highest_NQR_line_MHz": 0.147}, "H2": {"Vzz_1e21_V_per_m2": 3.21, "asymmetry": 0.09, "isotope": "2H", "quadrupole_coupling_size_MHz": 0.222, "highest_NQR_line_MHz": 0.171}, "H3": {"Vzz_1e21_V_per_m2": 2.71, "asymmetry": 0.07, "isotope": "2H", "quadrupole_coupling_size_MHz": 0.187, "highest_NQR_line_MHz": 0.144}, "H4": {"Vzz_1e21_V_per_m2": 2.78, "asymmetry": 0.06, "isotope": "2H", "quadrupole_coupling_size_MHz": 0.192, "highest_NQR_line_MHz": 0.147}, "H5": {"Vzz_1e21_V_per_m2": 2.74, "asymmetry": 0.08, "isotope": "2H", "quadrupole_coupling_size_MHz": 0.19, "highest_NQR_line_MHz": 0.146}, "H6": {"Vzz_1e21_V_per_m2": 2.73, "asymmetry": 0.08, "isotope": "2H", "quadrupole_coupling_size_MHz": 0.189, "highest_NQR_line_MHz": 0.145}, "H7": {"Vzz_1e21_V_per_m2": 2.78, "asymmetry": 0.07, "isotope": "2H", "quadrupole_coupling_size_MHz": 0.192, "highest_NQR_line_MHz": 0.147}, "V": {"Vzz_1e21_V_per_m2": 6.89, "asymmetry": 0.5, "isotope": "51V", "quadrupole_coupling_size_MHz": 8.66, "highest_NQR_line_MHz": 1.81}, "C1": {"Vzz_1e21_V_per_m2": 3.06, "asymmetry": 0.09}, "C2": {"Vzz_1e21_V_per_m2": 3.07, "asymmetry": 0.18}, "O": {"Vzz_1e21_V_per_m2": -1.68, "asymmetry": 0.92, "isotope": "17O", "quadrupole_coupling_size_MHz": 1.04, "highest_NQR_line_MHz": 0.279}, "Cl": {"Vzz_1e21_V_per_m2": 9.34, "asymmetry": 0.4, "Vzz_axis": "towards a neighbouring V", "isotope": "35Cl", "quadrupole_coupling_size_MHz": 18.5, "highest_NQR_line_MHz": 9.47}}}, "ground_state": {"method": "r²SCAN+rVV10", "program": "dft", "energy_above_hull_meV_per_atom": 117, "magnetic_order": "ferromagnetic", "kind_of_order_is_decided_in_this_method": false}, "notes_on_the_results": {"notes": ["By Löwdin's projections, Cl's p orbital along the axis of Vzz holds 1.74 electrons, and the two across it 1.91 each on average. These counts move charge from anions to cations, so they compare only between sites with like neighbours, and to about 0.03 electron. In our tests an imbalance of under 0.2 electron followed the gradient poorly.", "Where the asymmetry is near 1, Vzz's sign and axis say little.", "The remaining notes are on the crystal's structure and ground state.", "Its volume ends 5% smaller than in the measured structure from which it began. The calculation leaves out thermal and zero-point expansion.", "The magnetic order is undecided, since the lowest states are too close to rank with confidence.", "The gap depends on the order: in r²SCAN+rVV10 and on the same k-points, another state, with opposed spins and no net moment, has a gap that is 0.12 eV wider."]}, "run_times": {"this_property": ["r²SCAN+rVV10 single point with electric field gradients (48 atoms, 96 k-points, spin-polarised): 43 s on 16 vCPUs (AMD EPYC).", "r²SCAN+rVV10 single point (48 atoms, 96 k-points, spin-polarised): 61 s on 16 vCPUs (AMD EPYC).", "Together these used 28 vCPU-minutes."]}}